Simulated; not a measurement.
{"formula": "AuS2Cl2", "space_group": "P-1", "property": "band gap", "method": {"name": "HSE06, without phonons or spin–orbit coupling, but for the values that name the coupling", "program": "dft", "known_error": "In our tests on 150 semiconductors to which it gave 1 to 4 eV, HSE06 missed the measured gap by 0.3 eV on average, and was up to about 1 eV too narrow in ionic ones."}, "notes": ["HSE06's band edges were sought on its k-mesh, at points where the ground state's bands lie at or near their edges, and where its own levels pointed to a narrower gap. So a place that symmetry doesn't fix is usually taken from those bands, and is only rough.", "The change that spin–orbit coupling makes to the gap is from HSE06 made self-consistent with it.", "Coordinates of k are in the reciprocal axes of the conventional cell."], "values": {"band_gap_eV": 1.48, "gap_type": "indirect", "valence_top_at": "Γ", "conduction_bottom_at": "near k = (−0.39, 0.06, 0.23)", "least_direct_gap_eV": 1.55, "least_direct_gap_at": "Γ", "band_gap_with_spin_orbit_eV": 1.5, "least_direct_gap_with_spin_orbit_eV": 1.57}, "structure": {"cell": {"a": 6.133, "b": 6.311, "c": 7.86, "alpha": 95.19, "beta": 114.05, "gamma": 109.93}, "sites": [["Au", "2i", 0.1977, 0.3407, 0.0201], ["S", "2i", 0.0746, 0.0977, 0.4159], ["S", "2i", 0.2199, 0.0326, 0.8463], ["Cl", "2i", 0.1829, 0.6597, 0.2243], ["Cl", "2i", 0.4316, 0.6478, 0.7286]], "relaxed_in": "r²SCAN+rVV10", "starting_structure": "a calculated one from the Alexandria database"}, "ground_state": {"method": "r²SCAN+rVV10", "program": "dft", "energy_above_hull_meV_per_atom": 0, "band_gap_eV": 0.95, "band_gap_with_spin_orbit_eV": 0.97, "magnetic_order": "none"}, "run_times": {"this_property": ["HSE06 single point with band energies, 2 runs (10 atoms): 10 s (18 k-points, bands at 1 k-point) and 19 s (72 k-points, bands at 7 k-points) on 16 vCPUs (AMD EPYC).", "HSE06+SOC single point with band energies (10 atoms, 18 k-points, bands at 1 k-point): 60 s on 16 vCPUs (Intel Xeon).", "Together these used 24 vCPU-minutes."]}}